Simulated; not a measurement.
{"formula": "Bi2Cu2O2SeS", "space_group": "P4mm", "property": "Seebeck coefficient against doping and temperature", "of": {"carriers": "holes"}, "method": {"name": "Boltzmann equation at a constant relaxation time, on r²SCAN's bands with spin–orbit coupling", "program": "The DFT code and BoltzTraP2 26.3.1", "known_error": "In our tests on 18 doped crystals with gaps under 1 eV in r²SCAN, it missed 76 measured coefficients by 24 μV/K in the median, and nine in ten by under 100. Our checks add no k-points between the lines that a note describes, so a value can occasionally be off by several times what they show, above all where many bands cross near an edge, as in a supercell."}, "notes": ["The undoped values hang on the gap, and the coefficient above all on the assumption that electrons and holes have the same relaxation time. At 300 K they hold only for a perfect crystal, since a real one's defects can outnumber so few carriers.", "Each mass is that of one parabolic band with as many holes and the same conductivity or Seebeck coefficient. Those are of the holes alone, and count the undoped crystal's own among them.", "The values without an axis are for grains of all orientations side by side.", "While one sign of carrier conducts, the coefficient depends on how the relaxation time changes with energy, and not on its length. The second set of values has scattering in proportion to the density of states, which in doped crystals missed measurements by more, nearly always falling short, and sometimes had the wrong sign.", "Doping only moves the Fermi level in the static crystal's bands, which is crude at 10²¹ per cm³. Phonon drag and polarons are left out, and whether the crystal can be so doped or so heated isn't calculated.", "The remaining notes are on the crystal's structure and ground state.", "The ground state's two gaps alone don't show whether spin–orbit coupling has inverted the bands.", "r²SCAN puts Cu's and Ag's filled d levels too high, so such a compound's gap is typically 0.6 to 1.1 eV too narrow, and can close.", "With spin–orbit coupling a gap in r²SCAN is usually too narrow, unless the bands are inverted, so it needn't be nearer the real one than the gap without."], "caution": "Some of these results are doubtful; see the notes after them.", "structure": {"cell": {"a": 3.891, "c": 8.831}, "sites": [["Bi", "1a", 0, 0, 0], ["Bi", "1b", 0.5, 0.5, 0.2859], ["Cu", "2c", 0.5, 0, 0.6604], ["O", "2c", 0.5, 0, 0.1394], ["Se", "1a", 0, 0, 0.4735], ["S", "1b", 0.5, 0.5, 0.8097]], "relaxed_in": "r²SCAN", "starting_structure": "a calculated one from the Open Quantum Materials Database"}, "values": {"net_doping_per_cm3": [1e+18, 1e+19, 1e+20, 1e+21], "seebeck_coefficient_microvolt_per_K": {"300 K": [615, 429, 248, 114], "600 K": [-129, 214, 346, 169], "900 K": [-139, -100, 241, 204]}, "seebeck_coefficient_with_scattering_by_density_of_states_microvolt_per_K": {"300 K": [312, 321, 137, 30], "600 K": [-247, -286, 121, 111], "900 K": [-167, -178, -199, 120]}, "seebeck_coefficient_by_axis_microvolt_per_K": {"a": {"300 K": [617, 430, 249, 116], "600 K": [-130, 223, 350, 173], "900 K": [-141, -101, 245, 208]}, "c": {"300 K": [604, 425, 244, 100], "600 K": [-125, 160, 320, 136], "900 K": [-122, -90, 204, 162]}}, "conductivity_over_relaxation_time_1e18_per_ohm_m_s": {"300 K": [0.029, 0.29, 2.7, 20], "600 K": [0.34, 0.32, 1.8, 16], "900 K": [1.8, 1.7, 1.9, 14]}, "conductivity_over_relaxation_time_by_axis_1e18_per_ohm_m_s": {"a": {"300 K": [0.038, 0.38, 3.5, 26], "600 K": [0.44, 0.41, 2.4, 21], "900 K": [2.4, 2.2, 2.6, 18]}, "c": {"300 K": [0.012, 0.11, 1.0, 7.4], "600 K": [0.15, 0.12, 0.64, 5.1], "900 K": [0.58, 0.53, 0.6, 3.8]}}, "undoped_seebeck_coefficient_microvolt_per_K": {"300 K": -256, "600 K": -161, "900 K": -143}, "undoped_seebeck_coefficient_with_scattering_by_density_of_states_microvolt_per_K": {"300 K": -507, "600 K": -238, "900 K": -166}, "undoped_seebeck_coefficient_by_axis_microvolt_per_K": {"a": {"300 K": -231, "600 K": -163, "900 K": -145}, "c": {"300 K": -354, "600 K": -146, "900 K": -125}}, "undoped_conductivity_over_relaxation_time_1e18_per_ohm_m_s": {"300 K": 0.0059, "600 K": 0.37, "900 K": 1.8}, "undoped_conductivity_over_relaxation_time_by_axis_1e18_per_ohm_m_s": {"a": {"300 K": 0.0071, "600 K": 0.47, "900 K": 2.5}, "c": {"300 K": 0.0036, "600 K": 0.16, "900 K": 0.58}}, "undoped_carriers_of_each_sign_per_cm3": {"300 K": 4.5e+16, "600 K": 3.7e+18, "900 K": 2.3e+19}, "fermi_level_below_the_valence_band_top_eV": {"300 K": [-0.12, -0.06, 0.01, 0.09], "600 K": [-0.24, -0.19, -0.08, 0.06], "900 K": [-0.29, -0.28, -0.17, 0.02]}, "conductivity_mass_in_electron_masses": {"300 K": [0.97, 0.98, 1.0, 1.4], "600 K": [1.5, 1.5, 1.5, 1.8], "900 K": [1.9, 1.9, 1.9, 2.1]}, "seebeck_mass_in_electron_masses": {"300 K": [2.8, 2.8, 3.1, 4.2], "600 K": [3.6, 3.6, 3.6, 3.6], "900 K": [3.4, 3.4, 3.4, 3.4]}, "highest_power_factor_over_relaxation_time_1e10_W_per_m_K2_s": {"300 K": 26, "600 K": 45, "900 K": 56}, "doping_at_that_power_factor_per_cm3": {"300 K": 7e+20, "600 K": 9e+20, "900 K": 1e+21}, "seebeck_coefficient_at_that_power_factor_microvolt_per_K": {"300 K": 133, "600 K": 175, "900 K": 204}, "gap_of_these_bands_eV": 0.31}, "ground_state": {"method": "r²SCAN", "program": "dft", "energy_above_hull_meV_per_atom": 0, "magnetic_order": "none"}, "notes_on_the_results": {"notes": ["The undoped crystal's own electrons and holes change the coefficient by 10 μV/K or more up to 10¹⁸ per cm³ at 300 K, up to 10¹⁹ at 600 K and up to 10²⁰ at 900 K, and the second set's often at heavier doping and lower temperature too. Those values, of which some even have their sign reversed, hang on the gap, and on giving electrons and holes the same relaxation time. r²SCAN usually makes a gap too narrow. HSE06 gives these bands a gap of 0.82 eV.", "The bands have a gap of 0.31 eV, against a gap of 0.69 eV without spin–orbit coupling.", "Within 0.3 eV of their top, the valence bands have maxima at a point near k = (0.18, 0.17, 0) (4 valleys, in one spin–orbit branch), at Z (one valley, 0.06 eV lower), at a point near k = (0.18, 0.18, 0) (4 valleys, in one spin–orbit branch, 0.07 eV lower), at a point near k = (0.24, 0.03, 0.5) (4 valleys, 0.07 eV lower) and further off at other points. Here k is in the reciprocal axes of the conventional cell. Valleys with a barrier of under 15 meV between them count as one. Where the coupling parts the spins, a valley that is named for a point may lie beside it. Where two bands cross, the interpolation can make the crossing look like a valley.", "The sums count the calculated bands' states within 1.2 eV of the band edges, with BoltzTraP2's limit on the Fermi function's argument (fd._FD_XMAX) set to 60. For the second set, our script finds the mean squared velocity at each energy in bins of 0.005 meV, on up to eight randomly shifted k-meshes.", "BoltzTraP2 interpolated the bands from 718 k-points that symmetry leaves distinct, and misses further points near the edges by about 1 meV. The crystal's lattice planes lie up to 8.8 Å apart, so each k-point near a band edge was put on a line of 12 across the zone, at right angles to those planes. As a check, the sums were repeated with lines of half as many, and with a Fourier series that is smoother from one line to the next, each time with other random shifts. That changes the given tables of Seebeck coefficients and conductivities by 1% or less, with a coefficient's size taken as at least 86 μV/K and at most 500.", "The highest power factor is sought among the dopings of 10¹⁷ to 10²¹ per cm³ that give the coefficient the carriers' own sign, and leave the Fermi level within 0.5 eV of the gap. At 900 K it is still rising at one of those limits."]}, "run_times": {"this_property": ["r²SCAN+SOC single point with band energies, 3 runs (8 atoms, 128 k-points): from 14 s (bands at 40 k-points) to 30 s (bands at 153 k-points) on 16 vCPUs (AMD EPYC), summing to 73 s.", "r²SCAN+SOC single point with band energies (8 atoms, 128 k-points, bands at 3 k-points): 24 s on 4 vCPUs (AMD EPYC).", "r²SCAN+SOC single point with band energies, 2 runs (8 atoms, 128 k-points): 2.1 min (bands at 212 k-points) and 2.8 min (bands at 213 k-points) on 4 vCPUs (Intel Xeon).", "BoltzTraP2, band interpolation and Boltzmann transport, 3 runs (8 atoms, 12 bands): from 22 s to 41 s (both of those: 718 irreducible k-points) on 4 vCPUs (AMD EPYC), summing to 95 s.", "BoltzTraP2, band interpolation and search for valleys (8 atoms, 12 bands, 299 irreducible k-points): 14 s on 4 vCPUs (AMD EPYC).", "Together these used 48 vCPU-minutes."]}}